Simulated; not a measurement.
{"formula": "AgMgGaF6", "space_group": "P-31c", "property": "point defect", "of": {"defect": "interstitial H"}, "method": {"name": "HSE06 supercell at one k-point, with the atoms held where r²SCAN left them after a search in PBEsol, and corrected for its size", "program": "VASP 6.6.1, with our DFT code for the band gap and the permittivities, and pydefect 0.10.1 for the correction", "known_error": "Hydrogen's levels were 0.09 eV from measured ones on average in eight semiconductors, though in wide gaps it came out deep where a shallow state is also seen."}, "notes": ["Charges from +1 to −1 were calculated, in a supercell of 72 atoms whose images lie 10.3 Å apart. There, at one mean-value k-point, away from Γ, VASP relaxed eleven defect structures with PBEsol, and then, with r²SCAN, the best at each charge that the defect held. A relaxation stops, often at its first step in the second functional, once it is predicted to gain under 4 meV more in the first or 8 meV in the second, and that gain is counted. One that runs out of steps may have up to 50 meV left. The size correction (after Kumagai and Oba) uses a static permittivity of 5.6.", "Only its likeliest places were calculated, so a lower one may have been missed. Only the nearest neighbours are listed, so longer bonds may be left out.", "The remaining notes are on the crystal's structure and ground state.", "r²SCAN puts Cu's and Ag's filled d levels too high, so such a compound's gap is typically 1 to 2 eV too narrow, and can close."], "caution": "Some of these results are doubtful; see the notes after them.", "values": {"host_band_gap_eV": 4.56, "stable_charges": [1, -1], "transition_levels": [{"charges": "+1/-1", "above_valence_band_eV": 3.35, "below_conduction_band_eV": 1.21}]}, "structure": {"cell": {"a": 5.202, "c": 10.284}, "sites": [["Ag", "2b", 0, 0, 0], ["Mg", "2c", "1/3", "2/3", 0.25], ["Ga", "2d", "2/3", "1/3", 0.25], ["F", "12i", 0.0132, 0.3806, 0.6482]], "relaxed_in": "r²SCAN", "starting_structure": "a calculated one from the Alexandria database"}, "ground_state": {"method": "r²SCAN", "program": "our DFT code", "energy_above_hull_meV_per_atom": 28, "magnetic_order": "none"}, "notes_on_the_results": {"notes": ["VASP then ran HSE06 on three of the defect's structures and on the perfect cell, with the atoms held. Those are the states that were stable in r²SCAN or might become so, and the hybrid hasn't tested any other charge. The valence-band top is the perfect cell's highest level, moved by r²SCAN's step from its k-point to the true top, and the gap of 4.6 eV is HSE06's by our DFT code.", "As the Fermi level rises through the gap, the defect's charge goes from +1 to −1. (+1/−1) lies 3.35 eV above the valence-band top and 1.21 eV below the conduction-band bottom. It takes more than one electron at once (negative U), and there the charge 0 lies 0.62 eV higher.", "Counting from the valence-band top, the study from r²SCAN's energies, in the same gap, has (+1/−1) at 3.13 eV.", "At a charge of +1, it has 2 F at 1.16 Å. At a charge of −1, it has 1 Ga at 1.60 Å and 1 Ag at 1.96 Å, and one F atom has moved 1.3 Å away from it.", "HSE06 often makes so wide a gap too narrow, by a few tenths of an eV or, in the widest, by over 2 eV, so levels may lie further from one edge or both than is given, and one just inside the true gap may be missed."]}, "run_times": {"this_property": ["Our DFT code, r²SCAN single point, 2 runs (18 atoms): 8 s (48 k-points) and 14 s (196 k-points) on 4 vCPUs (AMD EPYC).", "Our DFT code, HSE06 single point with band energies (18 atoms, 48 k-points, bands at 2 k-points): 78 s on 16 vCPUs (Intel Xeon).", "Our DFT code, r²SCAN single point with band energies (18 atoms, 108 k-points, bands at 4 k-points): 12 s on 4 vCPUs (AMD EPYC).", "Our DFT code, r²SCAN DFPT Γ-point phonons, permittivity and Born charges with their ground state (18 atoms, 75 k-points, further k-points of its own for the field's response): 42 s on 16 vCPUs (AMD EPYC).", "pydefect, finite-size charge corrections, 13 runs: 2 to 3 s each on 4 vCPUs, summing to 29 s.", "Its runs, timed or not, include those on the perfect crystal, and the semilocal search for the defect's structures."]}}